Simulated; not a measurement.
{"formula": "RhGa2Sn", "space_group": "Cmcm", "property": "orbital make-up of the electronic states", "method": {"name": "r²SCAN, with Löwdin's projections of the states", "program": "our DFT code", "known_error": "In our tests on 61 crystals, our DFT code and VASP agreed within 0.05 eV on a centre and 1 point on a share nine times in ten, but another choice of orbitals often changes a share by 10 to 60% of itself, and typically moves a centre by 0.1 eV, or by 0.3 for an early metal's d and 0.7 for a metal's p."}, "notes": ["Our DFT code projects the states on free atoms' orbitals, made orthogonal by Löwdin's method, and our own script averages over energy, so counts and shares are approximate.", "A shell's centre is the mean energy of the middle 80% of its filled states, over all its element's atoms, and its marks are the means around their 10% and 90% points. Its count includes its share of the bonds, so a formally empty shell has one too.", "Energies are from the Fermi level, and states are counted down to −12 eV, or −17 for Ga 4s, Ga 4p, Sn 5s and Sn 5p. A shell may have gaps between its marks, so its centre is a mean and needn't be a level. Weight in a distant band can pull a mark far out, and the centre too.", "Densities of states are of both spins, and are converged to about 5%, except beside narrow peaks and in dips. Those at the Fermi level are averaged over about 0.1 eV, so beside a steep edge they take in its tail.", "The rest of the states lies in shells that aren't named, such as most elements' outer s, or in no orbital, as between the atoms. Most metals' empty p shells aren't projected on, so their neighbours' counts and shares take in part of that weight.", "These states are calculated without spin–orbit coupling, which would split Sn 5p.", "The remaining notes are on the crystal's structure and ground state.", "r²SCAN puts grey tin, the reference for Sn, about 0.1 eV per atom too far below white tin, the metal (against the real difference in Mehl et al., arXiv:2010.07168). So a metal's formation energy can be about 0.1 eV too high for each Sn atom, as our fit to measured intermetallics also finds, with a wide scatter. That changes its energy above the hull only where elemental Sn is a competing phase."], "structure": {"cell": {"a": 3.769, "b": 9.047, "c": 8.238}, "sites": [["Rh", "4c", 0, 0.2158, 0.25], ["Ga", "8f", 0, 0.3584, 0.5399], ["Sn", "4c", 0, 0.9275, 0.25]], "relaxed_in": "r²SCAN", "starting_structure": "a calculated one from the Alexandria database"}, "values": {"filled_shells": {"Rh 4d": {"electrons_per_atom": 8.4, "centre_eV": -3.09, "lower_mark_eV": -5.2, "upper_mark_eV": -1.4}, "Ga 4s": {"electrons_per_atom": 1.1, "centre_eV": -6.52, "lower_mark_eV": -10.2, "upper_mark_eV": -2.3}, "Ga 4p": {"electrons_per_atom": 2.1, "centre_eV": -4.05, "lower_mark_eV": -9.2, "upper_mark_eV": -0.7}, "Sn 5s": {"electrons_per_atom": 1.4, "centre_eV": -7.32, "lower_mark_eV": -10.5, "upper_mark_eV": -1.9}, "Sn 5p": {"electrons_per_atom": 2.1, "centre_eV": -4.23, "lower_mark_eV": -8.5, "upper_mark_eV": -1.1}}, "states_at_the_fermi_level_per_eV_per_atom": 0.29, "mean_states_per_eV_per_atom_in_ranges_from_the_fermi_level": {"−1.5 to 0 eV": 0.39, "−0.3 to 0 eV": 0.34, "0 to 0.3 eV": 0.26, "0 to 1.5 eV": 0.37}, "shares_at_the_fermi_level_percent": {"Ga 4p": 41, "Rh 4d": 23, "Sn 5p": 17, "Ga 4s": 8, "Sn 5s": 7, "the rest": 5}, "states_at_the_fermi_level_per_eV_per_atom_of_its_element": {"Rh 4d": 0.26, "Ga 4s": 0.049, "Ga 4p": 0.24, "Sn 5s": 0.076, "Sn 5p": 0.19}}, "ground_state": {"method": "r²SCAN", "program": "our DFT code", "energy_above_hull_meV_per_atom": 103, "magnetic_order": "none"}, "notes_on_the_results": {"notes": ["Within 1.5 eV of the Fermi level the density of states, per eV and atom and averaged over about 0.1 eV, is highest (0.54) at the lower end of that range. Within 1.5 eV of the Fermi level it is lowest (0.23) at +0.30 eV."]}, "run_times": {"this_property": ["Our DFT code, r²SCAN single point with density of states (8 atoms, 500 k-points, 2,888-point k-mesh for the density of states): 29 s on 16 vCPUs (AMD EPYC)."]}}